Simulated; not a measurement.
{"formula": "Y2Co2SnGeC", "space_group": "Cm", "property": "relaxed structure and formation energy", "method": {"name": "r²SCAN", "program": "dft", "known_error": "On magnetic metals in our tests, it missed measured formation enthalpies by 0.08 eV per atom and volumes by 2% on average. Its competing phases and elements may have used any of our builds. Put on one zero, their energies agreed within 0.13 meV per atom in nine of ten, but about one magnetic run in fifty ended in another state."}, "notes": ["A learned potential took the relaxation's first steps, and DFT finished it. No distortion of lower symmetry was looked for, except any that an order of spins or orbitals brings, so the crystal may be unstable against one.", "The values with spin–orbit coupling rest on a further run, with no atom moved and the spins started along c. All the others leave it out.", "The hull is built from a list of measured and predicted phases of these elements, in the same method. Most of those were relaxed by a learned potential and then loosely by DFT, which in a few left the potential's cell as it was.", "In our tests the cohesive energies of 22 transition metals missed by 0.4 eV per atom on average, and a compound carries its elements' errors in proportion.", "The states at the Fermi level are averaged over about 0.1 eV.", "A label such as Y1 counts that element's sites, in the structure's order.", "Our list of phases has no other structure of this formula, so none was compared.", "r²SCAN puts the magnetic metals Cr, Fe and Co too low in energy beside many of their compounds, so one that has been made can seem unstable, most of all where that element is among its competing phases. In our tests, the formation energies of CoSb, Co₂P, Zr₂Co, HfCo₂, FeGe, FeSi and Cr₃Si lay about 0.1 to 0.2 eV per atom above measured ones, but those of Pt's alloys with Cr or Fe (CrPt₃, FePt, FePt₃ and Fe₃Pt) lay about as far below. r²SCAN puts grey tin, the reference for Sn, about 0.1 eV per atom too far below white tin, the metal (against the real difference in Mehl et al., arXiv:2010.07168). So a metal's formation energy can be about 0.1 eV too high for each Sn atom, as our fit to measured intermetallics also finds, with a wide scatter. That changes its energy above the hull only where elemental Sn is a competing phase.", "r²SCAN can give a metal moments that are too large, or that the real one lacks, and can choose the wrong order."], "values": {"formation_energy_eV_per_atom": -0.52, "energy_above_hull_meV_per_atom": 41, "cohesive_energy_eV_per_atom": 5.16, "band_gap_eV": 0.0, "states_at_fermi_level_per_eV_per_atom": 0.46, "unenhanced_sommerfeld_coefficient_mJ_per_K2_per_mol_of_atoms": 1.08, "density_g_per_cm3": 6.83, "volume_Å3_per_atom": 17.33, "magnetic_order": "antiferromagnetic", "kind_of_order_is_decided_in_this_method": true, "net_moment_μB_per_formula_unit": 0.0, "formation_energy_with_spin_orbit_eV_per_atom": -0.521, "band_gap_with_spin_orbit_eV": 0.0, "states_at_fermi_level_with_spin_orbit_per_eV_per_atom": 0.46, "dimensions_of_bonding": 3, "is_polar": true, "nearest_neighbours_Å": {"Co–C": 1.75, "Co–Ge": 2.37, "Co–Sn": 2.51, "Y–C": 2.58}, "neighbours": {"Y1": "2 C at 2.58 Å (102° apart), 5 Co (2 at 2.93, 2 at 3.23 and 1 at 3.34 Å), 3 Ge (1 at 3.03 and 2 at 3.19 Å), 2 Sn at 3.14 Å and 1 Y at 3.36 Å [1 more Sn at 3.66 Å]", "Y2": "2 C at 2.65 Å (98° apart), 3 Sn (1 at 3.08 and 2 at 3.15 Å), 2 Ge at 3.11 Å, 6 Co at 3.11 to 3.44 Å and 1 Y at 3.36 Å [1 more Ge at 3.66 Å]", "Co1": "1 C at 1.75 Å, 2 Ge at 2.37 Å, 1 Sn at 2.56 Å, 2 Co at 3.04 Å and 6 Y at 3.11 to 3.37 Å", "Co2": "1 C at 1.75 Å, 1 Ge at 2.40 Å, 2 Sn at 2.51 Å and 2 Y at 2.93 Å", "Sn": "3 Co (2 at 2.51 and 1 at 2.56 Å), 1 Ge at 2.89 Å and 5 Y (1 at 3.08, 2 at 3.14 and 2 at 3.15 Å) [1 more Y at 3.66 Å]", "Ge": "3 Co (2 at 2.37 and 1 at 2.40 Å), 1 Sn at 2.89 Å and 5 Y (1 at 3.03, 2 at 3.11 and 2 at 3.19 Å) [1 more Y at 3.66 Å]", "C": "2 Co at 1.75 Å (175° apart) and 4 Y (2 at 2.58 and 2 at 2.65 Å) [CCo₂Y₄ octahedron, angles 80 to 102°]"}, "shortest_distances_of_other_pairs_Å": {"Sn–Sn": 4.0, "Ge–Ge": 4.0}, "lowest_mixture_of_other_formulas": [{"formula": "YCo2GeC", "space_group": "Cmcm", "share_of_atoms": 0.714, "formation_energy_eV_per_atom": -0.444, "structure_is_from": "Alexandria"}, {"formula": "YSn", "space_group": "Cmcm", "share_of_atoms": 0.286, "formation_energy_eV_per_atom": -0.853, "structure_is_by_analogy": true}], "energy_above_that_mixture_meV_per_atom": 41}, "structure": {"cell": {"a": 11.034, "b": 3.998, "c": 7.015, "beta": 128.4}, "sites": [["Y", "2a", 0, 0, 0], ["Y", "2a", 0.1111, 0, 0.5681], ["Co", "2a", 0.3605, 0, 0.1815], ["Co", "2a", 0.7303, 0, 0.3377], ["Sn", "2a", 0.3936, 0, 0.577], ["Ge", "2a", 0.72, 0, 0.9863], ["C", "2a", 0.5489, 0, 0.2724]], "relaxed_in": "r²SCAN", "before_relaxation": {"source": "a calculated one from the Open Quantum Materials Database", "space_group": "Cm", "cell": {"a": 11.079, "b": 4.001, "c": 7.02, "beta": 128.17}, "sites": [["Y", "2a", 0, 0, 0], ["Y", "2a", 0.1135, 0, 0.5692], ["Co", "2a", 0.3628, 0, 0.1833], ["Co", "2a", 0.7323, 0, 0.3407], ["Sn", "2a", 0.395, 0, 0.5788], ["Ge", "2a", 0.7221, 0, 0.9866], ["C", "2a", 0.5504, 0, 0.2734]]}}, "notes_on_the_results": {"notes": ["The formation energy is relative to hcp Y (ferromagnetic in r²SCAN, unlike the real metal; the moments lower that metal by about 40 meV per Y atom), ferromagnetic fcc Co (lower in r²SCAN than its usual form), grey Sn, diamond Ge and graphite."]}, "run_times": {"relaxation_and_ground_state": ["The learned potential PET-OMat, first guess at the structure, which DFT may not use (7 atoms): 9 s on 4 vCPUs (AMD EPYC).", "r²SCAN single point, 7 runs (7 atoms): from 16 s (80 k-points, spin-polarised) to 42 s (300 k-points, spin-polarised, light settings) on 4 vCPUs (AMD EPYC), summing to 3.3 min.", "r²SCAN single point, 12 runs (spin-polarised): from 15 s (7 atoms, 560 k-points, light settings) to 3.5 min (28 atoms, 288 k-points) on 16 vCPUs (AMD EPYC), summing to 14 min.", "r²SCAN relaxation, 5 runs (spin-polarised): from 34 s (14 atoms, 180 k-points, 5 steps) to 2.7 min (28 atoms, 120 k-points, 6 steps) on 16 vCPUs (AMD EPYC), summing to 5.8 min.", "r²SCAN single point (28 atoms, 140 k-points, spin-polarised, light settings): 7.6 min on 16 vCPUs (AMD EPYC).", "r²SCAN relaxation, with its SCF unconverged (28 atoms, 120 k-points, spin-polarised, 2 steps): 42 min on 16 vCPUs (AMD EPYC).", "r²SCAN relaxation (28 atoms, 120 k-points, spin-polarised, 10 steps): 79 min on 32 vCPUs (AMD EPYC).", "r²SCAN single point with band energies (28 atoms, 288 k-points, bands at 258 k-points, spin-polarised): 8.1 min on 16 vCPUs (AMD EPYC).", "r²SCAN single point with density of states (28 atoms, 48 k-points, 384-point k-mesh for the density of states, spin-polarised): 2.9 min on 16 vCPUs (AMD EPYC).", "r²SCAN+SOC single point with density of states (28 atoms, 48 k-points, 384-point k-mesh for the density of states): 6.9 min on 16 vCPUs (AMD EPYC).", "Together these used 65 vCPU-hours."]}}